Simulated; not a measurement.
{"material": "amorphous Ge₀.₉Zr₀.₁O₂ on 4H-SiC", "family": "amorphous insulators on GaN and silicon carbide", "design": {"channel": "4H-SiC", "host": "Ge", "guest": "Zr", "share": 0.1, "nitrogen": 0}, "what": "one periodic stack of amorphous Ge₀.₉Zr₀.₁O₂ and 4H-SiC(0001), with two interfaces", "formula": "Zr3C120Ge32H24O82Si120", "method": "Quenched from the melt with the learned potential PET-MAD, and partly relaxed in r²SCAN with the channel's inner planes held. The barriers use this stack's line-up, HSE06 edges for the channel, and dielectric-dependent PBE0 edges for the vibrating glass. The channel is two mirrored halves, whose backs are capped with hydrogen and face each other across a gap.", "check_against_measurements": {"summary": "Barriers for holes were compared with 18 photoemission values from three groups, mostly of simple oxides on GaN. A change of insulator within one group's values was 0.63 eV off, against 1.03 eV for predicting no change, but among the metal oxides alone it was hardly better than predicting no change. Barriers for electrons failed the same check (1.6 eV off, no better than no change), and oxynitrides, the interface's own dipole and the other properties are unchecked.", "properties": {"barrier for holes": {"bar": "missed, with an error in a change of 0.63 eV, where 0.5 was allowed and predicting no change gives 1.03", "least_change_taken_as_resolved": "0.65 eV"}}, "failed": {"barrier for electrons": "an error in a change of 1.63 eV, against a bar of 0.50 and 1.60 for predicting no change"}}, "known_limit": "Against 12 measured cases on GaN and SiC, ten of this method's conduction edges were within about 0.8 eV, as often high as low. MgO's was about 3 eV too low, and that of an oxide of Al and Ti 1.5 eV too high. So a change in the barrier for electrons between insulators was no better than predicting none.", "caveats": ["By our own rule, a cell is partly crystallised if its cations' strongest Bragg peak is over half a perfect crystal's. Glassy ones have 0.15 to 0.4 of it, and some lie between.", "The hybrid's gaps of these glasses can miss those of real films by about 2 eV either way. Silica's is 9.9 eV against a measured 8.9 (Afanas'ev and Stesmans, 2000), and MgO's barriers on GaN are 2.3 eV for holes and 0.1 for electrons, against a measured 1.2 and 2.8 (Supardan and colleagues, 2019)."], "quench_ps": 13.8, "partly_crystallised": false, "strongest_bragg_peak_of_the_cations": 0.209, "barriers_ev": {"electrons": 0.17, "holes": 3.217}, "r2scan_gap_at_one_k_point_ev": 2.265, "largest_force_left_ev_angstrom": 0.1, "structure_from_learned_potential": {"lattice_angstrom": [[9.228, 5.328, 0.0], [-9.228, 5.328, 0.0], [0.0, 0.0, 48.297]], "sites_fractional": [["Si", 0.0008, 0.5047, 0.5683], ["Si", 0.167, 0.8367, 0.5671], ["Si", 0.0018, 0.0022, 0.5661], ["Si", 0.1688, 0.3378, 0.5672], ["Si", 0.3324, 0.6693, 0.5658], ["Si", 0.3399, 0.1701, 0.5685], ["Si", 0.5007, 0.5085, 0.5693], ["Si", 0.6683, 0.8368, 0.5666], ["Si", 0.5012, 0.9966, 0.5685], ["Si", 0.6676, 0.3385, 0.5675], ["Si", 0.8357, 0.6717, 0.5673], ["Si", 0.8393, 0.1702, 0.5687], ["C", 0.1654, 0.6692, 0.5542], ["C", 0.3368, 0.002, 0.5551], ["C", 0.1711, 0.1699, 0.5551], ["C", 0.3342, 0.5025, 0.5543], ["C", 0.5012, 0.8347, 0.5531], ["C", 0.501, 0.3393, 0.555], ["C", 0.6683, 0.6693, 0.5547], ["C", 0.8357, 0.0038, 0.5542], ["C", 0.6686, 0.168, 0.5563], ["C", 0.8346, 0.5034, 0.5548], ["C", 0.0014, 0.836, 0.5532], ["C", 0.0013, 0.3375, 0.5547], ["Si", 0.166, 0.6669, 0.5153], ["Si", 0.3341, 0.0003, 0.5157], ["Si", 0.1679, 0.1673, 0.5156], ["Si", 0.3338, 0.5001, 0.5154], ["Si", 0.5002, 0.8338, 0.5149], ["Si", 0.4999, 0.3347, 0.5158], ["Si", 0.6666, 0.6666, 0.5156], ["Si", 0.8335, 0.0007, 0.5153], ["Si", 0.6669, 0.1665, 0.5162], ["Si", 0.8336, 0.5006, 0.5156], ["Si", 0.0001, 0.8336, 0.5149], ["Si", 0.9999, 0.3341, 0.5156], ["C", 0.1667, 0.5, 0.5024], ["C", 0.3333, 0.8333, 0.5024], ["C", 0.1667, 1.0, 0.5024], ["C", 0.3333, 0.3333, 0.5024], ["C", 0.5, 0.6667, 0.5024], ["C", 0.5, 0.1667, 0.5024], ["C", 0.6667, 0.5, 0.5024], ["C", 0.8333, 0.8333, 0.5024], ["C", 0.6667, 1.0, 0.5024], ["C", 0.8333, 0.3333, 0.5024], ["C", 0.0, 0.6667, 0.5024], ["C", 0.0, 0.1667, 0.5024], ["Si", 0.1667, 0.5, 0.4631], ["Si", 0.3333, 0.8333, 0.4631], ["Si", 0.1667, 1.0, 0.4631], ["Si", 0.3333, 0.3333, 0.4631], ["Si", 0.5, 0.6667, 0.4631], ["Si", 0.5, 0.1667, 0.4631], ["Si", 0.6667, 0.5, 0.4631], ["Si", 0.8333, 0.8333, 0.4631], ["Si", 0.6667, 1.0, 0.4631], ["Si", 0.8333, 0.3333, 0.4631], ["Si", 0.0, 0.6667, 0.4631], ["Si", 0.0, 0.1667, 0.4631], ["C", 0.1667, 0.6667, 0.4501], ["C", 0.3333, 0.0, 0.4501], ["C", 0.1667, 0.1667, 0.4501], ["C", 0.3333, 0.5, 0.4501], ["C", 0.5, 0.8333, 0.4501], ["C", 0.5, 0.3333, 0.4501], ["C", 0.6667, 0.6667, 0.4501], ["C", 0.8333, 0.0, 0.4501], ["C", 0.6667, 0.1667, 0.4501], ["C", 0.8333, 0.5, 0.4501], ["C", 0.0, 0.8333, 0.4501], ["C", 0.0, 0.3333, 0.4501], ["Si", 0.1667, 0.6667, 0.411], ["Si", 0.3333, 0.0, 0.411], ["Si", 0.1667, 0.1667, 0.411], ["Si", 0.3333, 0.5, 0.411], ["Si", 0.5, 0.8333, 0.411], ["Si", 0.5, 0.3333, 0.411], ["Si", 0.6667, 0.6667, 0.411], ["Si", 0.8333, 0.0, 0.411], ["Si", 0.6667, 0.1667, 0.411], ["Si", 0.8333, 0.5, 0.411], ["Si", 0.0, 0.8333, 0.411], ["Si", 0.0, 0.3333, 0.411], ["C", 1.0, 0.5, 0.3981], ["C", 0.1667, 0.8333, 0.3981], ["C", 0.0, 0.0, 0.3981], ["C", 0.1667, 0.3333, 0.3981], ["C", 0.3333, 0.6667, 0.3981], ["C", 0.3333, 0.1667, 0.3981], ["C", 0.5, 0.5, 0.3981], ["C", 0.6667, 0.8333, 0.3981], ["C", 0.5, 1.0, 0.3981], ["C", 0.6667, 0.3333, 0.3981], ["C", 0.8333, 0.6667, 0.3981], ["C", 0.8333, 0.1667, 0.3981], ["Si", 1.0, 0.5, 0.3589], ["Si", 0.1667, 0.8333, 0.3589], ["Si", 0.0, 0.0, 0.3589], ["Si", 0.1667, 0.3333, 0.3589], ["Si", 0.3333, 0.6667, 0.3589], ["Si", 0.3333, 0.1667, 0.3589], ["Si", 0.5, 0.5, 0.3589], ["Si", 0.6667, 0.8333, 0.3589], ["Si", 0.5, 1.0, 0.3589], ["Si", 0.6667, 0.3333, 0.3589], ["Si", 0.8333, 0.6667, 0.3589], ["Si", 0.8333, 0.1667, 0.3589], ["C", 0.1667, 0.6667, 0.3458], ["C", 0.3333, 0.0, 0.3458], ["C", 0.1667, 0.1667, 0.3458], ["C", 0.3333, 0.5, 0.3458], ["C", 0.5, 0.8333, 0.3458], ["C", 0.5, 0.3333, 0.3458], ["C", 0.6667, 0.6667, 0.3458], ["C", 0.8333, 0.0, 0.3458], ["C", 0.6667, 0.1667, 0.3458], ["C", 0.8333, 0.5, 0.3458], ["C", 0.0, 0.8333, 0.3458], ["C", 0.0, 0.3333, 0.3458], ["H", 0.1667, 0.6667, 0.3237], ["H", 0.3333, 0.0, 0.3237], ["H", 0.1667, 0.1667, 0.3237], ["H", 0.3333, 0.5, 0.3237], ["H", 0.5, 0.8333, 0.3237], ["H", 0.5, 0.3333, 0.3237], ["H", 0.6667, 0.6667, 0.3237], ["H", 0.8333, 0.0, 0.3237], ["H", 0.6667, 0.1667, 0.3237], ["H", 0.8333, 0.5, 0.3237], ["H", 0.0, 0.8333, 0.3237], ["H", 0.0, 0.3333, 0.3237], ["Si", 0.0036, 0.4974, 0.0005], ["Si", 0.171, 0.8334, 0.0003], ["Si", 0.9963, 0.993, 0.9984], ["Si", 0.1673, 0.3314, 0.0017], ["Si", 0.3316, 0.6651, 0.0011], ["Si", 0.3328, 0.1711, 0.9991], ["Si", 0.501, 0.5049, 0.0005], ["Si", 0.6663, 0.8321, 0.0001], ["Si", 0.5041, 0.0062, 0.9993], ["Si", 0.6686, 0.34, 0.0009], ["Si", 0.8419, 0.6698, 0.9999], ["Si", 0.8303, 0.1663, 0.9991], ["C", 0.1671, 0.666, 0.0138], ["C", 0.336, 0.0044, 0.012], ["C", 0.1633, 0.1626, 0.0124], ["C", 0.3336, 0.5001, 0.0141], ["C", 0.4996, 0.8345, 0.0123], ["C", 0.4988, 0.3365, 0.0129], ["C", 0.6707, 0.6676, 0.0128], ["C", 0.8325, 0.9996, 0.0121], ["C", 0.6681, 0.1707, 0.0132], ["C", 0.8389, 0.5025, 0.0131], ["C", 0.0048, 0.8349, 0.0133], ["C", 0.9993, 0.3297, 0.0132], ["Si", 0.1664, 0.6665, 0.0524], ["Si", 0.334, 0.0012, 0.0516], ["Si", 0.1657, 0.1653, 0.0518], ["Si", 0.3335, 0.5001, 0.0527], ["Si", 0.5, 0.8338, 0.0518], ["Si", 0.4994, 0.3337, 0.052], ["Si", 0.6675, 0.6668, 0.052], ["Si", 0.8334, 0.0001, 0.0516], ["Si", 0.6669, 0.1673, 0.0521], ["Si", 0.8347, 0.5007, 0.0521], ["Si", 0.0009, 0.8338, 0.0521], ["Si", 0.9994, 0.3323, 0.0522], ["C", 0.1667, 0.5, 0.0651], ["C", 0.3333, 0.8333, 0.0651], ["C", 0.1667, 1.0, 0.0651], ["C", 0.3333, 0.3333, 0.0651], ["C", 0.5, 0.6667, 0.0651], ["C", 0.5, 0.1667, 0.0651], ["C", 0.6667, 0.5, 0.0651], ["C", 0.8333, 0.8333, 0.0651], ["C", 0.6667, 1.0, 0.0651], ["C", 0.8333, 0.3333, 0.0651], ["C", 0.0, 0.6667, 0.0651], ["C", 0.0, 0.1667, 0.0651], ["Si", 0.1667, 0.5, 0.1043], ["Si", 0.3333, 0.8333, 0.1043], ["Si", 0.1667, 1.0, 0.1043], ["Si", 0.3333, 0.3333, 0.1043], ["Si", 0.5, 0.6667, 0.1043], ["Si", 0.5, 0.1667, 0.1043], ["Si", 0.6667, 0.5, 0.1043], ["Si", 0.8333, 0.8333, 0.1043], ["Si", 0.6667, 1.0, 0.1043], ["Si", 0.8333, 0.3333, 0.1043], ["Si", 0.0, 0.6667, 0.1043], ["Si", 0.0, 0.1667, 0.1043], ["C", 0.1667, 0.6667, 0.1173], ["C", 0.3333, 0.0, 0.1173], ["C", 0.1667, 0.1667, 0.1173], ["C", 0.3333, 0.5, 0.1173], ["C", 0.5, 0.8333, 0.1173], ["C", 0.5, 0.3333, 0.1173], ["C", 0.6667, 0.6667, 0.1173], ["C", 0.8333, 0.0, 0.1173], ["C", 0.6667, 0.1667, 0.1173], ["C", 0.8333, 0.5, 0.1173], ["C", 0.0, 0.8333, 0.1173], ["C", 0.0, 0.3333, 0.1173], ["Si", 0.1667, 0.6667, 0.1564], ["Si", 0.3333, 0.0, 0.1564], ["Si", 0.1667, 0.1667, 0.1564], ["Si", 0.3333, 0.5, 0.1564], ["Si", 0.5, 0.8333, 0.1564], ["Si", 0.5, 0.3333, 0.1564], ["Si", 0.6667, 0.6667, 0.1564], ["Si", 0.8333, 0.0, 0.1564], ["Si", 0.6667, 0.1667, 0.1564], ["Si", 0.8333, 0.5, 0.1564], ["Si", 0.0, 0.8333, 0.1564], ["Si", 0.0, 0.3333, 0.1564], ["C", 1.0, 0.5, 0.1693], ["C", 0.1667, 0.8333, 0.1693], ["C", 0.0, 0.0, 0.1693], ["C", 0.1667, 0.3333, 0.1693], ["C", 0.3333, 0.6667, 0.1693], ["C", 0.3333, 0.1667, 0.1693], ["C", 0.5, 0.5, 0.1693], ["C", 0.6667, 0.8333, 0.1693], ["C", 0.5, 1.0, 0.1693], ["C", 0.6667, 0.3333, 0.1693], ["C", 0.8333, 0.6667, 0.1693], ["C", 0.8333, 0.1667, 0.1693], ["Si", 1.0, 0.5, 0.2085], ["Si", 0.1667, 0.8333, 0.2085], ["Si", 0.0, 0.0, 0.2085], ["Si", 0.1667, 0.3333, 0.2085], ["Si", 0.3333, 0.6667, 0.2085], ["Si", 0.3333, 0.1667, 0.2085], ["Si", 0.5, 0.5, 0.2085], ["Si", 0.6667, 0.8333, 0.2085], ["Si", 0.5, 1.0, 0.2085], ["Si", 0.6667, 0.3333, 0.2085], ["Si", 0.8333, 0.6667, 0.2085], ["Si", 0.8333, 0.1667, 0.2085], ["C", 0.1667, 0.6667, 0.2216], ["C", 0.3333, 0.0, 0.2216], ["C", 0.1667, 0.1667, 0.2216], ["C", 0.3333, 0.5, 0.2216], ["C", 0.5, 0.8333, 0.2216], ["C", 0.5, 0.3333, 0.2216], ["C", 0.6667, 0.6667, 0.2216], ["C", 0.8333, 0.0, 0.2216], ["C", 0.6667, 0.1667, 0.2216], ["C", 0.8333, 0.5, 0.2216], ["C", 0.0, 0.8333, 0.2216], ["C", 0.0, 0.3333, 0.2216], ["H", 0.1667, 0.6667, 0.2437], ["H", 0.3333, 0.0, 0.2437], ["H", 0.1667, 0.1667, 0.2437], ["H", 0.3333, 0.5, 0.2437], ["H", 0.5, 0.8333, 0.2437], ["H", 0.5, 0.3333, 0.2437], ["H", 0.6667, 0.6667, 0.2437], ["H", 0.8333, 0.0, 0.2437], ["H", 0.6667, 0.1667, 0.2437], ["H", 0.8333, 0.5, 0.2437], ["H", 0.0, 0.8333, 0.2437], ["H", 0.0, 0.3333, 0.2437], ["O", 0.4862, 0.3762, 0.6453], ["O", 0.9667, 0.8479, 0.8631], ["Ge", 0.8, 0.1056, 0.7112], ["O", 0.4695, 0.8396, 0.8698], ["Ge", 0.48, 0.857, 0.9057], ["O", 0.4229, 0.9102, 0.6621], ["O", 0.5651, 0.7706, 0.818], ["Ge", 0.8232, 0.8602, 0.8801], ["O", 0.6661, 0.3496, 0.601], ["O", 0.078, 0.0667, 0.8132], ["Zr", 0.6738, 0.4278, 0.9296], ["O", 0.0077, 0.8463, 0.6501], ["O", 0.717, 0.6077, 0.7576], ["O", 0.8597, 0.1724, 0.6027], ["Ge", 0.4595, 0.7125, 0.788], ["O", 0.1848, 0.8603, 0.6956], ["O", 0.3056, 0.6846, 0.7023], ["O", 0.5319, 0.6186, 0.7159], ["O", 0.8495, 0.515, 0.9031], ["Ge", 0.7163, 0.9845, 0.7577], ["Ge", 0.3709, 0.5664, 0.6981], ["O", 0.0245, 0.9105, 0.7623], ["O", 0.6487, 0.9863, 0.9178], ["O", 0.8659, 0.9242, 0.9138], ["Ge", 0.0209, 0.0544, 0.7785], ["O", 0.0381, 0.8143, 0.9201], ["Ge", 0.6674, 0.1131, 0.9428], ["O", 0.4675, 0.3671, 0.921], ["O", 0.883, 0.7019, 0.6983], ["Ge", 0.516, 0.2683, 0.6232], ["O", 0.1888, 0.8301, 0.967], ["O", 0.3345, 0.6793, 0.5992], ["O", 0.2878, 0.6891, 0.7939], ["O", 0.9875, 0.243, 0.7098], ["Ge", 0.4942, 0.8127, 0.6155], ["O", 0.7447, 0.1509, 0.7429], ["O", 0.3211, 0.6494, 0.967], ["Ge", 0.9021, 0.8234, 0.9399], ["O", 0.4709, 0.3421, 0.7407], ["O", 0.0006, 0.9952, 0.6002], ["Ge", 0.5409, 0.5289, 0.7462], ["O", 0.6663, 0.242, 0.9218], ["O", 0.662, 0.823, 0.9661], ["O", 0.6462, 0.711, 0.873], ["Ge", 0.5159, 0.7226, 0.8526], ["O", 0.7723, 0.9411, 0.7259], ["Ge", 0.0022, 0.8453, 0.6151], ["O", 0.1795, 0.3422, 0.9672], ["O", 0.5173, 0.1299, 0.7065], ["Ge", 0.2619, 0.776, 0.6772], ["O", 0.4994, 0.9742, 0.6027], ["Zr", 0.1611, 0.2276, 0.6826], ["O", 0.582, 0.1894, 0.6461], ["Ge", 0.1705, 0.4567, 0.8484], ["O", 0.8505, 0.779, 0.8105], ["O", 0.9929, 0.6033, 0.7908], ["O", 0.834, 0.983, 0.8531], ["Ge", 0.1808, 0.7984, 0.9318], ["O", 0.7221, 0.0888, 0.6792], ["O", 0.8179, 0.1646, 0.9651], ["Ge", 0.0001, 0.5178, 0.6381], ["O", 0.6731, 0.6457, 0.6572], ["O", 0.6577, 0.8393, 0.6002], ["O", 0.0846, 0.5382, 0.8664], ["Ge", 0.176, 0.5021, 0.9492], ["O", 0.7122, 0.6588, 0.9274], ["O", 0.3593, 0.1698, 0.6024], ["O", 0.8475, 0.5107, 0.6519], ["O", 0.6726, 0.3637, 0.9681], ["Ge", 0.3063, 0.2936, 0.9398], ["O", 0.8413, 0.0198, 0.784], ["Ge", 0.5536, 0.0811, 0.6741], ["O", 0.0722, 0.1605, 0.6461], ["O", 0.8501, 0.6903, 0.6012], ["O", 0.4629, 0.696, 0.9197], ["O", 0.1404, 0.614, 0.9224], ["O", 0.3581, 0.5522, 0.8502], ["O", 0.4368, 0.5537, 0.7721], ["O", 0.493, 0.5174, 0.966], ["Ge", 0.9394, 0.9277, 0.8329], ["O", 0.0199, 0.486, 0.9668], ["Ge", 0.7607, 0.5701, 0.6748], ["O", 0.4987, 0.5272, 0.6027], ["Ge", 0.4946, 0.2827, 0.708], ["O", 0.1249, 0.2182, 0.7612], ["O", 0.5391, 0.8626, 0.7659], ["Ge", 0.0182, 0.2487, 0.6232], ["O", 0.0001, 0.5103, 0.602], ["O", 0.3409, 0.4709, 0.6671], ["O", 0.1561, 0.1704, 0.9186], ["O", 0.153, 0.8406, 0.601], ["Ge", 0.501, 0.5504, 0.6403], ["Ge", 0.9933, 0.492, 0.898], ["O", 0.3467, 0.8994, 0.9157], ["O", 0.2473, 0.4023, 0.7167], ["Ge", 0.1136, 0.5414, 0.7895], ["Ge", 0.0275, 0.8643, 0.6861], ["O", 0.1584, 0.6679, 0.6501], ["O", 0.9835, 0.9709, 0.9649], ["O", 0.3283, 0.1865, 0.9653], ["O", 0.0064, 0.3637, 0.6482], ["O", 0.4851, 0.7144, 0.6448], ["O", 0.0964, 0.4158, 0.8151], ["O", 0.8619, 0.6787, 0.9664], ["O", 0.9734, 0.3246, 0.9104], ["O", 0.6603, 0.426, 0.6972], ["Ge", 0.0995, 0.3329, 0.7397], ["Ge", 0.1131, 0.2877, 0.9015], ["O", 0.2519, 0.4398, 0.9219], ["O", 0.5173, 0.0202, 0.9657], ["O", 0.1673, 0.3425, 0.601], ["O", 0.3358, 0.2199, 0.6895], ["Zr", 0.8999, 0.7123, 0.7775], ["Ge", 0.5725, 0.6744, 0.9433], ["O", 0.1294, 0.2945, 0.8658], ["O", 0.0765, 0.462, 0.7562], ["O", 0.0426, 0.0248, 0.6968]]}, "structure_after_r2scan": {"lattice_angstrom": [[9.228, 5.328, 0.0], [-9.228, 5.328, 0.0], [0.0, 0.0, 48.297]], "sites_fractional": [["Si", 0.9998, 0.5019, 0.568], ["Si", 0.1667, 0.8347, 0.567], ["Si", 0.0009, 0.0, 0.566], ["Si", 0.1682, 0.3354, 0.5671], ["Si", 0.3313, 0.6666, 0.5656], ["Si", 0.3394, 0.168, 0.5684], ["Si", 0.5001, 0.5054, 0.569], ["Si", 0.6676, 0.8344, 0.5664], ["Si", 0.5005, 0.9943, 0.5683], ["Si", 0.6672, 0.3358, 0.5672], ["Si", 0.8347, 0.6689, 0.567], ["Si", 0.8382, 0.1676, 0.5682], ["C", 0.1648, 0.6672, 0.5543], ["C", 0.3363, 0.0003, 0.5552], ["C", 0.1704, 0.1679, 0.5553], ["C", 0.3336, 0.5003, 0.5543], ["C", 0.5005, 0.8325, 0.5531], ["C", 0.5007, 0.3372, 0.555], ["C", 0.6676, 0.6672, 0.5547], ["C", 0.8348, 0.0015, 0.5542], ["C", 0.668, 0.166, 0.5562], ["C", 0.8339, 0.5012, 0.5547], ["C", 0.0009, 0.8341, 0.5533], ["C", 0.0009, 0.3354, 0.5546], ["Si", 0.1658, 0.6665, 0.5153], ["Si", 0.334, 0.9999, 0.5157], ["Si", 0.1679, 0.1669, 0.5156], ["Si", 0.3336, 0.4997, 0.5153], ["Si", 0.5, 0.8334, 0.5149], ["Si", 0.4998, 0.3343, 0.5158], ["Si", 0.6665, 0.6662, 0.5155], ["Si", 0.8334, 0.0002, 0.5152], ["Si", 0.6668, 0.166, 0.5161], ["Si", 0.8334, 0.5002, 0.5155], ["Si", 1.0, 0.8332, 0.5149], ["Si", 0.9999, 0.3338, 0.5155], ["C", 0.1667, 0.5, 0.5024], ["C", 0.3333, 0.8333, 0.5024], ["C", 0.1667, 1.0, 0.5024], ["C", 0.3333, 0.3333, 0.5024], ["C", 0.5, 0.6667, 0.5024], ["C", 0.5, 0.1667, 0.5024], ["C", 0.6667, 0.5, 0.5024], ["C", 0.8333, 0.8333, 0.5024], ["C", 0.6667, 1.0, 0.5024], ["C", 0.8333, 0.3333, 0.5024], ["C", 0.0, 0.6667, 0.5024], ["C", 0.0, 0.1667, 0.5024], ["Si", 0.1667, 0.5, 0.4631], ["Si", 0.3333, 0.8333, 0.4631], ["Si", 0.1667, 1.0, 0.4631], ["Si", 0.3333, 0.3333, 0.4631], ["Si", 0.5, 0.6667, 0.4631], ["Si", 0.5, 0.1667, 0.4631], ["Si", 0.6667, 0.5, 0.4631], ["Si", 0.8333, 0.8333, 0.4631], ["Si", 0.6667, 1.0, 0.4631], ["Si", 0.8333, 0.3333, 0.4631], ["Si", 0.0, 0.6667, 0.4631], ["Si", 0.0, 0.1667, 0.4631], ["C", 0.1667, 0.6667, 0.4501], ["C", 0.3333, 0.0, 0.4501], ["C", 0.1667, 0.1667, 0.4501], ["C", 0.3333, 0.5, 0.4501], ["C", 0.5, 0.8333, 0.4501], ["C", 0.5, 0.3333, 0.4501], ["C", 0.6667, 0.6667, 0.4501], ["C", 0.8333, 0.0, 0.4501], ["C", 0.6667, 0.1667, 0.4501], ["C", 0.8333, 0.5, 0.4501], ["C", 0.0, 0.8333, 0.4501], ["C", 0.0, 0.3333, 0.4501], ["Si", 0.1667, 0.6667, 0.411], ["Si", 0.3333, 0.0, 0.411], ["Si", 0.1667, 0.1667, 0.411], ["Si", 0.3333, 0.5, 0.411], ["Si", 0.5, 0.8333, 0.411], ["Si", 0.5, 0.3333, 0.411], ["Si", 0.6667, 0.6667, 0.411], ["Si", 0.8333, 0.0, 0.411], ["Si", 0.6667, 0.1667, 0.411], ["Si", 0.8333, 0.5, 0.411], ["Si", 0.0, 0.8333, 0.411], ["Si", 0.0, 0.3333, 0.411], ["C", 1.0, 0.5, 0.3981], ["C", 0.1667, 0.8333, 0.3981], ["C", 0.0, 0.0, 0.3981], ["C", 0.1667, 0.3333, 0.3981], ["C", 0.3333, 0.6667, 0.3981], ["C", 0.3333, 0.1667, 0.3981], ["C", 0.5, 0.5, 0.3981], ["C", 0.6667, 0.8333, 0.3981], ["C", 0.5, 1.0, 0.3981], ["C", 0.6667, 0.3333, 0.3981], ["C", 0.8333, 0.6667, 0.3981], ["C", 0.8333, 0.1667, 0.3981], ["Si", 1.0, 0.5, 0.3589], ["Si", 0.1667, 0.8333, 0.3589], ["Si", 0.0, 0.0, 0.3589], ["Si", 0.1667, 0.3333, 0.3589], ["Si", 0.3333, 0.6667, 0.3589], ["Si", 0.3333, 0.1667, 0.3589], ["Si", 0.5, 0.5, 0.3589], ["Si", 0.6667, 0.8333, 0.3589], ["Si", 0.5, 1.0, 0.3589], ["Si", 0.6667, 0.3333, 0.3589], ["Si", 0.8333, 0.6667, 0.3589], ["Si", 0.8333, 0.1667, 0.3589], ["C", 0.1667, 0.6667, 0.3458], ["C", 0.3333, 0.0, 0.3458], ["C", 0.1667, 0.1667, 0.3458], ["C", 0.3333, 0.5, 0.3458], ["C", 0.5, 0.8333, 0.3458], ["C", 0.5, 0.3333, 0.3458], ["C", 0.6667, 0.6667, 0.3458], ["C", 0.8333, 0.0, 0.3458], ["C", 0.6667, 0.1667, 0.3458], ["C", 0.8333, 0.5, 0.3458], ["C", 0.0, 0.8333, 0.3458], ["C", 0.0, 0.3333, 0.3458], ["H", 0.1667, 0.6667, 0.3237], ["H", 0.3333, 0.0, 0.3237], ["H", 0.1667, 0.1667, 0.3237], ["H", 0.3333, 0.5, 0.3237], ["H", 0.5, 0.8333, 0.3237], ["H", 0.5, 0.3333, 0.3237], ["H", 0.6667, 0.6667, 0.3237], ["H", 0.8333, 0.0, 0.3237], ["H", 0.6667, 0.1667, 0.3237], ["H", 0.8333, 0.5, 0.3237], ["H", 0.0, 0.8333, 0.3237], ["H", 0.0, 0.3333, 0.3237], ["Si", 0.0007, 0.4949, 0.0005], ["Si", 0.1677, 0.8308, 0.0003], ["Si", 0.9934, 0.9913, 0.9986], ["Si", 0.1665, 0.3294, 0.0017], ["Si", 0.3287, 0.6629, 0.001], ["Si", 0.3295, 0.1664, 0.9995], ["Si", 0.4992, 0.5025, 0.001], ["Si", 0.6637, 0.8298, 0.0002], ["Si", 0.5005, 0.0026, 0.9996], ["Si", 0.6657, 0.3375, 0.0007], ["Si", 0.839, 0.668, 0.0001], ["Si", 0.8268, 0.1638, 0.9987], ["C", 0.1645, 0.664, 0.0136], ["C", 0.3331, 0.0008, 0.0122], ["C", 0.1613, 0.1608, 0.0125], ["C", 0.3317, 0.4985, 0.014], ["C", 0.4973, 0.832, 0.0122], ["C", 0.4964, 0.3335, 0.0128], ["C", 0.6687, 0.6662, 0.013], ["C", 0.83, 0.9981, 0.0119], ["C", 0.6654, 0.1687, 0.013], ["C", 0.836, 0.5001, 0.0129], ["C", 0.0025, 0.8332, 0.0133], ["C", 0.9975, 0.3273, 0.0128], ["Si", 0.1659, 0.6661, 0.0524], ["Si", 0.3334, 0.0005, 0.0517], ["Si", 0.1651, 0.1648, 0.0519], ["Si", 0.3331, 0.4998, 0.0527], ["Si", 0.4993, 0.8331, 0.0519], ["Si", 0.499, 0.3331, 0.0521], ["Si", 0.6673, 0.6665, 0.0521], ["Si", 0.8328, 0.9998, 0.0516], ["Si", 0.6666, 0.167, 0.052], ["Si", 0.8343, 0.5003, 0.0521], ["Si", 0.0006, 0.8335, 0.0521], ["Si", 0.9989, 0.3316, 0.0521], ["C", 0.1667, 0.5, 0.0651], ["C", 0.3333, 0.8333, 0.0651], ["C", 0.1667, 1.0, 0.0651], ["C", 0.3333, 0.3333, 0.0651], ["C", 0.5, 0.6667, 0.0651], ["C", 0.5, 0.1667, 0.0651], ["C", 0.6667, 0.5, 0.0651], ["C", 0.8333, 0.8333, 0.0651], ["C", 0.6667, 1.0, 0.0651], ["C", 0.8333, 0.3333, 0.0651], ["C", 0.0, 0.6667, 0.0651], ["C", 0.0, 0.1667, 0.0651], ["Si", 0.1667, 0.5, 0.1043], ["Si", 0.3333, 0.8333, 0.1043], ["Si", 0.1667, 1.0, 0.1043], ["Si", 0.3333, 0.3333, 0.1043], ["Si", 0.5, 0.6667, 0.1043], ["Si", 0.5, 0.1667, 0.1043], ["Si", 0.6667, 0.5, 0.1043], ["Si", 0.8333, 0.8333, 0.1043], ["Si", 0.6667, 1.0, 0.1043], ["Si", 0.8333, 0.3333, 0.1043], ["Si", 0.0, 0.6667, 0.1043], ["Si", 0.0, 0.1667, 0.1043], ["C", 0.1667, 0.6667, 0.1173], ["C", 0.3333, 0.0, 0.1173], ["C", 0.1667, 0.1667, 0.1173], ["C", 0.3333, 0.5, 0.1173], ["C", 0.5, 0.8333, 0.1173], ["C", 0.5, 0.3333, 0.1173], ["C", 0.6667, 0.6667, 0.1173], ["C", 0.8333, 0.0, 0.1173], ["C", 0.6667, 0.1667, 0.1173], ["C", 0.8333, 0.5, 0.1173], ["C", 0.0, 0.8333, 0.1173], ["C", 0.0, 0.3333, 0.1173], ["Si", 0.1667, 0.6667, 0.1564], ["Si", 0.3333, 0.0, 0.1564], ["Si", 0.1667, 0.1667, 0.1564], ["Si", 0.3333, 0.5, 0.1564], ["Si", 0.5, 0.8333, 0.1564], ["Si", 0.5, 0.3333, 0.1564], ["Si", 0.6667, 0.6667, 0.1564], ["Si", 0.8333, 0.0, 0.1564], ["Si", 0.6667, 0.1667, 0.1564], ["Si", 0.8333, 0.5, 0.1564], ["Si", 0.0, 0.8333, 0.1564], ["Si", 0.0, 0.3333, 0.1564], ["C", 1.0, 0.5, 0.1693], ["C", 0.1667, 0.8333, 0.1693], ["C", 0.0, 0.0, 0.1693], ["C", 0.1667, 0.3333, 0.1693], ["C", 0.3333, 0.6667, 0.1693], ["C", 0.3333, 0.1667, 0.1693], ["C", 0.5, 0.5, 0.1693], ["C", 0.6667, 0.8333, 0.1693], ["C", 0.5, 1.0, 0.1693], ["C", 0.6667, 0.3333, 0.1693], ["C", 0.8333, 0.6667, 0.1693], ["C", 0.8333, 0.1667, 0.1693], ["Si", 1.0, 0.5, 0.2085], ["Si", 0.1667, 0.8333, 0.2085], ["Si", 0.0, 0.0, 0.2085], ["Si", 0.1667, 0.3333, 0.2085], ["Si", 0.3333, 0.6667, 0.2085], ["Si", 0.3333, 0.1667, 0.2085], ["Si", 0.5, 0.5, 0.2085], ["Si", 0.6667, 0.8333, 0.2085], ["Si", 0.5, 1.0, 0.2085], ["Si", 0.6667, 0.3333, 0.2085], ["Si", 0.8333, 0.6667, 0.2085], ["Si", 0.8333, 0.1667, 0.2085], ["C", 0.1667, 0.6667, 0.2216], ["C", 0.3333, 0.0, 0.2216], ["C", 0.1667, 0.1667, 0.2216], ["C", 0.3333, 0.5, 0.2216], ["C", 0.5, 0.8333, 0.2216], ["C", 0.5, 0.3333, 0.2216], ["C", 0.6667, 0.6667, 0.2216], ["C", 0.8333, 0.0, 0.2216], ["C", 0.6667, 0.1667, 0.2216], ["C", 0.8333, 0.5, 0.2216], ["C", 0.0, 0.8333, 0.2216], ["C", 0.0, 0.3333, 0.2216], ["H", 0.1667, 0.6667, 0.2437], ["H", 0.3333, 0.0, 0.2437], ["H", 0.1667, 0.1667, 0.2437], ["H", 0.3333, 0.5, 0.2437], ["H", 0.5, 0.8333, 0.2437], ["H", 0.5, 0.3333, 0.2437], ["H", 0.6667, 0.6667, 0.2437], ["H", 0.8333, 0.0, 0.2437], ["H", 0.6667, 0.1667, 0.2437], ["H", 0.8333, 0.5, 0.2437], ["H", 0.0, 0.8333, 0.2437], ["H", 0.0, 0.3333, 0.2437], ["O", 0.4959, 0.3749, 0.6457], ["O", 0.9468, 0.8222, 0.8638], ["Ge", 0.786, 0.0801, 0.7116], ["O", 0.459, 0.8218, 0.8702], ["Ge", 0.4688, 0.8462, 0.9061], ["O", 0.4153, 0.8998, 0.6612], ["O", 0.5461, 0.7356, 0.8194], ["Ge", 0.804, 0.8359, 0.8808], ["O", 0.6667, 0.3445, 0.6009], ["O", 0.0633, 0.0453, 0.8144], ["Zr", 0.6502, 0.4138, 0.9297], ["O", 0.0045, 0.838, 0.6497], ["O", 0.702, 0.5928, 0.7578], ["O", 0.8577, 0.1676, 0.6023], ["Ge", 0.4439, 0.6831, 0.7891], ["O", 0.1799, 0.8493, 0.6952], ["O", 0.2982, 0.6718, 0.7015], ["O", 0.5168, 0.6012, 0.7167], ["O", 0.8288, 0.5046, 0.9036], ["Ge", 0.703, 0.9572, 0.7581], ["Ge", 0.3607, 0.5513, 0.6975], ["O", 0.0146, 0.8907, 0.7632], ["O", 0.6374, 0.9787, 0.9176], ["O", 0.85, 0.9109, 0.9138], ["Ge", 0.0113, 0.0346, 0.7793], ["O", 0.0301, 0.8141, 0.9201], ["Ge", 0.6573, 0.1063, 0.9428], ["O", 0.4423, 0.3572, 0.9217], ["O", 0.879, 0.6886, 0.6979], ["Ge", 0.5173, 0.2637, 0.623], ["O", 0.1834, 0.8266, 0.9669], ["O", 0.3333, 0.6752, 0.5991], ["O", 0.2731, 0.6632, 0.7941], ["O", 0.9726, 0.2192, 0.7109], ["Ge", 0.4928, 0.8081, 0.615], ["O", 0.7238, 0.12, 0.7431], ["O", 0.3169, 0.6468, 0.9667], ["Ge", 0.8941, 0.8194, 0.9407], ["O", 0.4575, 0.3225, 0.7398], ["O", 0.9989, 0.9913, 0.6001], ["Ge", 0.5257, 0.5074, 0.7462], ["O", 0.6398, 0.2269, 0.9217], ["O", 0.6588, 0.8196, 0.9659], ["O", 0.6288, 0.6841, 0.8735], ["Ge", 0.4957, 0.6955, 0.8542], ["O", 0.7605, 0.9161, 0.7262], ["Ge", 0.0009, 0.8413, 0.6146], ["O", 0.183, 0.3413, 0.9667], ["O", 0.5128, 0.1198, 0.7055], ["Ge", 0.2556, 0.7647, 0.6764], ["O", 0.4979, 0.9697, 0.6026], ["Zr", 0.1506, 0.2113, 0.6823], ["O", 0.581, 0.1807, 0.6457], ["Ge", 0.1461, 0.4353, 0.8501], ["O", 0.8379, 0.759, 0.8105], ["O", 0.9801, 0.5827, 0.7904], ["O", 0.8139, 0.9567, 0.8534], ["Ge", 0.1696, 0.793, 0.9319], ["O", 0.7119, 0.0678, 0.6794], ["O", 0.8105, 0.1607, 0.9646], ["Ge", 0.9926, 0.5069, 0.6377], ["O", 0.6705, 0.6413, 0.6578], ["O", 0.6562, 0.8352, 0.6001], ["O", 0.0601, 0.5199, 0.8668], ["Ge", 0.1709, 0.5028, 0.9487], ["O", 0.701, 0.648, 0.9277], ["O", 0.3596, 0.1686, 0.6025], ["O", 0.8389, 0.4949, 0.6522], ["O", 0.6682, 0.3606, 0.9677], ["Ge", 0.2846, 0.2769, 0.9414], ["O", 0.8321, 0.0013, 0.7839], ["Ge", 0.5481, 0.069, 0.6733], ["O", 0.0674, 0.1519, 0.6457], ["O", 0.8492, 0.6863, 0.6011], ["O", 0.4539, 0.6861, 0.9202], ["O", 0.1228, 0.608, 0.9222], ["O", 0.3339, 0.5284, 0.8521], ["O", 0.4191, 0.5252, 0.7725], ["O", 0.4911, 0.5136, 0.9666], ["Ge", 0.9229, 0.9051, 0.8337], ["O", 0.0154, 0.4804, 0.9667], ["Ge", 0.7528, 0.558, 0.6745], ["O", 0.4975, 0.5194, 0.6027], ["Ge", 0.4864, 0.2699, 0.7066], ["O", 0.117, 0.1962, 0.7613], ["O", 0.5285, 0.8328, 0.7671], ["Ge", 0.0159, 0.2421, 0.6225], ["O", 0.9963, 0.5037, 0.6018], ["O", 0.3377, 0.4612, 0.6663], ["O", 0.1334, 0.16, 0.9202], ["O", 0.1523, 0.8384, 0.6009], ["Ge", 0.5003, 0.5451, 0.6399], ["Ge", 0.972, 0.48, 0.8989], ["O", 0.3342, 0.8882, 0.9149], ["O", 0.232, 0.3858, 0.7157], ["Ge", 0.0977, 0.5172, 0.7902], ["Ge", 0.0216, 0.8508, 0.6856], ["O", 0.1506, 0.6579, 0.6496], ["O", 0.9784, 0.9695, 0.9649], ["O", 0.319, 0.1735, 0.9656], ["O", 0.0024, 0.3547, 0.6479], ["O", 0.4833, 0.7081, 0.6443], ["O", 0.0763, 0.3936, 0.8164], ["O", 0.8584, 0.6779, 0.9665], ["O", 0.9431, 0.3085, 0.9107], ["O", 0.6529, 0.4191, 0.6981], ["Ge", 0.089, 0.3103, 0.74], ["Ge", 0.0855, 0.2735, 0.9031], ["O", 0.2255, 0.4345, 0.92], ["O", 0.5094, 0.0128, 0.9658], ["O", 0.1659, 0.338, 0.601], ["O", 0.3289, 0.2073, 0.6877], ["Zr", 0.8859, 0.6918, 0.7775], ["Ge", 0.5654, 0.6683, 0.9441], ["O", 0.0991, 0.2717, 0.8673], ["O", 0.0619, 0.4346, 0.7573], ["O", 0.0351, 0.0104, 0.6967]]}, "definitions": "The barrier for holes is the channel's valence edge less the insulator's, and that for electrons is the insulator's conduction edge less the channel's. By our own rule, the glass's valence edge passes over one filled level for every 20 anions, which in oxides usually puts it 0.2 to 0.7 eV under the highest, and with nitrogen can put it further. Its conduction edge passes over up to as many empty levels that are spread over fewer than ten atoms.", "run_times": ["r²SCAN and HSE06 on the channel's crystal (8 atoms): 8 s on 16 vCPUs (Intel Xeon).", "melt, quench and vibrations of the glass with PET-MAD, 6 runs (114 atoms): 2,086 to 2,244 s each on 4 vCPUs (AMD EPYC).", "r²SCAN relaxation of the glass in the DFT code, 6 runs (114 atoms): 181 to 609 s each on 16 vCPUs (AMD EPYC, Intel Xeon).", "levels of the glass in the DFT code, once with HSE06 and twice with dielectric-dependent PBE0, 6 runs (114 atoms): 412 to 1,887 s each on 16 vCPUs (AMD EPYC, Intel Xeon).", "melt and quench of the insulator on the channel with PET-MAD, 10 runs (285 atoms): 617 to 4,055 s each on 16 vCPUs (AMD EPYC, Intel Xeon).", "r²SCAN relaxation of the stack in the DFT code, 10 runs (381 atoms): 232 to 608 s each on 16 vCPUs (Intel Xeon)."]}